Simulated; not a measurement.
{"formula": "Tl2Ge2S5", "space_group": "C2/c", "property": "electric field gradients and quadrupole couplings", "method": {"name": "r²SCAN+rVV10", "program": "dft", "known_error": "In our tests on 74 crystals, 83 quadrupole couplings of various elements lay typically 10% from the measured ones, and within 25% four times in five, though small ones can be far off."}, "notes": ["The gradients are for atoms at rest. Vzz is the tensor's principal value of largest size. A coupling is the size of eQVzz/h, for the isotope's tabulated quadrupole moment Q (Stone, IAEA, INDC(NDS)-0833, 2021). A site's number counts its element's sites in the structure's order.", "Spin–orbit coupling is left out, which can move the gradients at and beside Tl. In our tests it moved some heavy elements' by next to nothing, and Bi's in Bi₂Se₃ by over half.", "We haven't compared a gradient at Tl1 and Tl2 with measurement, so the known error doesn't cover it.", "The remaining notes are on the crystal's structure and ground state.", "The gap in r²SCAN+rVV10 is typically 20 to 30% too narrow, by our tests."], "caution": "The crystal's structure or ground state is in some doubt; see the notes after the results.", "values": {"sites": {"Tl1": {"Vzz_1e21_V_per_m2": -13.2, "asymmetry": 0.76}, "Tl2": {"Vzz_1e21_V_per_m2": -12.1, "asymmetry": 0.62}, "Ge1": {"Vzz_1e21_V_per_m2": -6.82, "asymmetry": 0.28, "isotope": "73Ge", "quadrupole_coupling_size_MHz": 32.3, "highest_NQR_line_MHz": 5.35}, "Ge2": {"Vzz_1e21_V_per_m2": -5.93, "asymmetry": 0.25, "isotope": "73Ge", "quadrupole_coupling_size_MHz": 28.1, "highest_NQR_line_MHz": 4.66}, "S1": {"Vzz_1e21_V_per_m2": -18.2, "asymmetry": 0.44, "Vzz_axis": "at 89° to its shortest bond (to Ge)", "isotope": "33S", "quadrupole_coupling_size_MHz": 30.5, "highest_NQR_line_MHz": 15.8}, "S2": {"Vzz_1e21_V_per_m2": -14.5, "asymmetry": 0.47, "Vzz_axis": "at 89° to its shortest bond (to Ge)", "isotope": "33S", "quadrupole_coupling_size_MHz": 24.3, "highest_NQR_line_MHz": 12.6}, "S3": {"Vzz_1e21_V_per_m2": -16.2, "asymmetry": 0.49, "Vzz_axis": "at 90° to its shortest bond (to Ge)", "isotope": "33S", "quadrupole_coupling_size_MHz": 27.2, "highest_NQR_line_MHz": 14.1}, "S4": {"Vzz_1e21_V_per_m2": 15.5, "asymmetry": 0.1, "Vzz_axis": "towards a neighbouring Ge", "isotope": "33S", "quadrupole_coupling_size_MHz": 25.9, "highest_NQR_line_MHz": 13.0}, "S5": {"Vzz_1e21_V_per_m2": -17.0, "asymmetry": 0.45, "Vzz_axis": "at 88° to its shortest bond (to Ge)", "isotope": "33S", "quadrupole_coupling_size_MHz": 28.5, "highest_NQR_line_MHz": 14.7}, "S6": {"Vzz_1e21_V_per_m2": 15.7, "asymmetry": 0.2, "Vzz_axis": "towards a neighbouring Ge", "isotope": "33S", "quadrupole_coupling_size_MHz": 26.3, "highest_NQR_line_MHz": 13.3}}}, "structure": {"cell": {"a": 14.975, "b": 14.955, "c": 8.754, "beta": 107.13}, "sites": [["Tl", "8f", 0.1375, 0.0637, 0.1087], ["Tl", "8f", 0.1705, 0.3697, 0.394], ["Ge", "8f", 0.0678, 0.2027, 0.6125], ["Ge", "8f", 0.1076, 0.3736, 0.9104], ["S", "4e", 0, 0.5368, 0.25], ["S", "4e", 0, 0.8894, 0.25], ["S", "8f", 0.0438, 0.2849, 0.0554], ["S", "8f", 0.1205, 0.1221, 0.4572], ["S", "8f", 0.18, 0.2873, 0.7714], ["S", "8f", 0.2139, 0.4535, 0.0718]], "relaxed_in": "r²SCAN+rVV10", "starting_structure": "a measured one from the Crystallography Open Database"}, "ground_state": {"method": "r²SCAN+rVV10", "program": "dft", "energy_above_hull_meV_per_atom": 0, "magnetic_order": "none"}, "notes_on_the_results": {"notes": ["By Löwdin's projections, S1's p orbital along the axis of Vzz holds 1.82 electrons, and the two across it 1.35 each on average; S3's p orbital along the axis of Vzz holds 1.78 electrons, and the two across it 1.35 each on average; S5's p orbital along the axis of Vzz holds 1.79 electrons, and the two across it 1.35 each on average. These counts move charge from anions to cations, so they compare only between sites with like neighbours, and to about 0.03 electron. In our tests such counts followed large changes of a gradient, but not always those of about 10%.", "The remaining notes are on the crystal's structure and ground state.", "Learned potentials relaxed some other structures of this formula and put them higher, and DFT didn't calculate them, so one may still be lower."]}, "run_times": {"this_property": ["r²SCAN+rVV10 single point with electric field gradients (36 atoms, 45 k-points): 30 s on 16 vCPUs (AMD EPYC).", "r²SCAN+rVV10 single point (36 atoms, 45 k-points): 39 s on 16 vCPUs (AMD EPYC).", "Together these used 18 vCPU-minutes."]}}